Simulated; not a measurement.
{"formula": "YPt9Sn2", "space_group": "P4/mmm", "property": "orbital make-up of the electronic states", "method": {"name": "r²SCAN, with Löwdin's projections of the states", "program": "our DFT code", "known_error": "In our tests on 61 crystals, our DFT code and VASP agreed within 0.05 eV on a centre and 1 point on a share nine times in ten, but another choice of orbitals often changes a share by 10 to 60% of itself, and typically moves a centre by 0.1 eV, or by 0.3 for an early metal's d and 0.7 for a metal's p."}, "notes": ["Our DFT code projects the states on free atoms' orbitals, made orthogonal by Löwdin's method, and our own script averages over energy, so counts and shares are approximate.", "A shell's centre is the mean energy of the middle 80% of its filled states, over all its element's atoms, and its marks are the means around their 10% and 90% points. Its count includes its share of the bonds, so a formally empty shell has one too.", "Energies are from the Fermi level, and states are counted down to −12 eV, or −17 for Y 4d, Sn 5s and Sn 5p. A shell may have gaps between its marks, so its centre is a mean and needn't be a level. Weight in a distant band can pull a mark far out, and the centre too.", "Densities of states are of both spins, and are converged to about 5%, except beside narrow peaks and in dips. Those at the Fermi level are averaged over about 0.1 eV, so beside a steep edge they take in its tail.", "The rest of the states lies in shells that aren't named, such as most elements' outer s, or in no orbital, as between the atoms. Most metals' empty p shells aren't projected on, so their neighbours' counts and shares take in part of that weight.", "The d shell of Y is wide enough to take in part of the neighbours' states, so its weight in the filled states and at the Fermi level can be too high.", "These states are calculated without spin–orbit coupling, which would split Pt 5d and Sn 5p."], "values": {"filled_shells": {"Y 4d": {"electrons_per_atom": 2.2, "centre_eV": -3.46, "lower_mark_eV": -5.9, "upper_mark_eV": -1.1}, "Pt 5d": {"electrons_per_atom": 9.0, "centre_eV": -3.27, "lower_mark_eV": -5.6, "upper_mark_eV": -1.1}, "Sn 5s": {"electrons_per_atom": 1.4, "centre_eV": -8.13, "lower_mark_eV": -10.6, "upper_mark_eV": -1.3}, "Sn 5p": {"electrons_per_atom": 2.5, "centre_eV": -5.31, "lower_mark_eV": -7.6, "upper_mark_eV": -1.9}}, "states_at_the_fermi_level_per_eV_per_atom": 0.47, "mean_states_per_eV_per_atom_in_ranges_from_the_fermi_level": {"−1.5 to 0 eV": 0.78, "−0.3 to 0 eV": 0.65, "0 to 0.3 eV": 0.34, "0 to 1.5 eV": 0.33}, "shares_at_the_fermi_level_percent": {"Pt 5d": 82, "Sn 5p": 4, "Y 4d": 2, "Sn 5s": 2, "the rest": 10}, "states_at_the_fermi_level_per_eV_per_atom_of_its_element": {"Y 4d": 0.12, "Pt 5d": 0.52, "Sn 5s": 0.048, "Sn 5p": 0.12}}, "structure": {"cell": {"a": 4.053, "c": 12.121}, "sites": [["Y", "1a", 0, 0, 0], ["Pt", "1c", 0.5, 0.5, 0], ["Pt", "2e", 0, 0.5, 0.5], ["Pt", "2h", 0.5, 0.5, 0.337], ["Pt", "4i", 0, 0.5, 0.1719], ["Sn", "2g", 0, 0, 0.3341]], "relaxed_in": "r²SCAN", "starting_structure": "a calculated one from the Alexandria database"}, "ground_state": {"method": "r²SCAN", "program": "our DFT code", "energy_above_hull_meV_per_atom": 2, "magnetic_order": "none"}, "notes_on_the_results": {"notes": ["Within 1.5 eV of the Fermi level the density of states, per eV and atom and averaged over about 0.1 eV, is highest (1.36) at −1.35 eV. Within 1.5 eV of the Fermi level it is lowest (0.079) at +0.45 eV."]}, "run_times": {"this_property": ["Our DFT code, r²SCAN single point with density of states (12 atoms, 243 k-points, 1,536-point k-mesh for the density of states): 24 s on 16 vCPUs (AMD EPYC)."]}}